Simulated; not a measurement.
{"formula": "TlFe2Br6Cl2", "space_group": "P-3", "property": "band gap", "method": {"name": "HSE06, without phonons or spin–orbit coupling, but for the values that name the coupling", "program": "dft", "known_error": "In our tests on 44 magnetic insulators of 3d metals, HSE06 missed the measured gap, mostly an edge of absorption, by 0.7 eV on average, and was usually too wide."}, "notes": ["The least direct gap is taken within one spin.", "HSE06 can hold up moments and open a false gap in a compound that is really a metal, as many with one d electron or a mixed valence are.", "That is with the moments along c, and is only an estimate, since a magnet's band edges may be other states in the two methods.", "The remaining notes are on the crystal's structure and ground state.", "r²SCAN+U+rVV10 can choose the wrong magnetic order, or give one to a crystal that really has none."], "structure": {"cell": {"a": 6.777, "c": 9.433}, "sites": [["Tl", "1a", 0, 0, 0], ["Fe", "2d", "1/3", "2/3", 0.2698], ["Br", "6g", -0.0064, 0.3477, 0.1832], ["Cl", "2d", "1/3", "2/3", 0.4968]], "relaxed_in": "r²SCAN+U+rVV10 (U = 2.5 eV on Fe)", "starting_structure": "a calculated one from the Alexandria database"}, "values": {"band_gap_eV": 0.79, "gap_type": "between opposite spins", "valence_top_at": "Γ", "conduction_bottom_at": "Γ", "least_direct_gap_eV": 1.75, "least_direct_gap_at": "Γ", "band_gap_with_spin_orbit_eV": 0.78, "sizes_of_the_largest_moments_within_atomic_spheres_μB": {"Fe": 3.82, "Tl": 0.23, "Cl": 0.19}}, "ground_state": {"method": "r²SCAN+U+rVV10", "program": "dft", "energy_above_hull_meV_per_atom": 107, "band_gap_eV": 0.4, "band_gap_with_spin_orbit_eV": 0.39, "magnetic_order": "ferromagnetic"}, "notes_on_the_results": {"notes": ["The valence top is in the minority spin, and the conduction bottom in the other.", "The gap with spin–orbit coupling is HSE06's, less the 0.01 eV that the coupling takes from the gap in r²SCAN+U+rVV10 on this structure."]}, "run_times": {"this_property": ["HSE06 single point with band energies, 2 runs (11 atoms, 18 k-points, bands at 5 k-points, spin-polarised): 19 to 36 s each on 16 vCPUs.", "PBEsol+U single point, 2 runs (11 atoms, 9 k-points, spin-polarised): 6 to 9 s each on 4 vCPUs (Intel Xeon).", "PBEsol+U search for the lowest filling of the orbitals (11 atoms, 9 k-points, spin-polarised, light settings): 22 s on 4 vCPUs (Intel Xeon).", "Together these used 17 vCPU-minutes."]}}